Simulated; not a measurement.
{"formula": "Be2(BO3)Br", "space_group": "R-3c", "property": "orbital make-up of the electronic states", "method": {"name": "r²SCAN, with Löwdin's projections of the states", "program": "our DFT code", "known_error": "In our tests on 61 crystals, our DFT code and VASP agreed within 0.05 eV on a centre and 1 point on a share nine times in ten, but another choice of orbitals often changes a share by 10 to 60% of itself, and typically moves a centre by 0.1 eV, or by 0.3 for an early metal's d and 0.7 for a metal's p."}, "notes": ["Our DFT code projects the states on free atoms' orbitals, made orthogonal by Löwdin's method, and our own script averages over energy, so counts and shares are approximate.", "A shell's centre is the mean energy of the middle 80% of its filled states, over all its element's atoms, and its marks are the means around their 10% and 90% points. Its count includes its share of the bonds, so a formally empty shell has one too.", "What a shell has below the lowest energy that is counted, as in the 2s bands of N, O and F, is left out, so its count can be short.", "Energies are from the valence-band top, and states are counted down to −12 eV. A shell may have gaps between its marks, so its centre is a mean and needn't be a level. Weight in a distant band can pull a mark far out, and the centre too.", "The shares of the highest filled and the lowest empty state are means over any states that are degenerate with them. Those within 0.3 eV can differ, since a flatter band nearby can outweigh that state.", "These states are calculated without spin–orbit coupling, which would split Br 4p.", "The remaining notes are on the crystal's structure and ground state.", "The gap in r²SCAN is typically 20 to 30% too narrow, by our tests."], "caution": "Some of these results are doubtful; see the notes after them.", "structure": {"cell": {"a": 4.438, "c": 33.021}, "sites": [["Be", "12c", 0, 0, 0.0698], ["B", "6a", 0, 0, 0.25], ["O", "18e", 0.309, 0, 0.25], ["Br", "6b", 0, 0, 0]], "relaxed_in": "r²SCAN", "starting_structure": "a calculated one, made by putting other elements into a structure from the Materials Project or the Crystallography Open Database and relaxing it with the learned potential PET-OMat"}, "values": {"filled_shells": {"B 2p": {"electrons_per_atom": 1.0, "centre_eV": -6.35, "lower_mark_eV": -8.1, "upper_mark_eV": -3.9}, "O 2p": {"electrons_per_atom": 5.0, "centre_eV": -5.1, "lower_mark_eV": -8.3, "upper_mark_eV": -2.7}, "Br 4p": {"electrons_per_atom": 5.4, "centre_eV": -0.88, "lower_mark_eV": -2.9, "upper_mark_eV": -0.2}}, "shares_within_0.3_eV_of_the_valence_band_top_percent": {"Br 4p": 94, "O 2p": 4, "the rest": 2}, "shares_within_0.3_eV_of_the_conduction_band_bottom_percent": {"B 2p": 1, "Br 4p": 1, "the rest": 98}, "shares_of_the_highest_filled_state_percent": {"Br 4p": 94, "O 2p": 5, "the rest": 1}, "shares_of_the_lowest_empty_state_percent": {"the rest": 100}}, "ground_state": {"method": "r²SCAN", "program": "our DFT code", "energy_above_hull_meV_per_atom": 0, "magnetic_order": "none"}, "notes_on_the_results": {"notes": ["The rest of the states lies in shells that aren't named, such as most elements' outer s, or in no orbital, as between the atoms. At the conduction-band bottom it is so large that the named shells are a poor description."]}, "run_times": {"this_property": ["Our DFT code, r²SCAN single point with density of states (14 atoms, 7×7×7 k-mesh, 15×15×15 k-mesh for the density of states): 37 s on 16 vCPUs (Intel Xeon)."]}}